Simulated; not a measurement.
{"formula": "AgBi2IrO8", "space_group": "Cmmm", "property": "relaxed structure and formation energy", "method": {"name": "r²SCAN", "program": "The DFT code, and the DFT code for spin–orbit coupling, in r²SCAN's locally collinear form", "known_error": "On oxides and halides in our tests, it missed measured formation enthalpies by 0.07 eV per atom and volumes by 1% on average. Its competing phases and elements may have used one too. Put on one zero, their energies agreed within 0.13 meV per atom in nine of ten, but about one magnetic run in fifty ended in another state."}, "notes": ["The values with spin–orbit coupling rest on a further run, with no atom moved and the spins started along c. All the others leave it out. In our tests on four compounds of Pb, formation energies lay 0.12 eV per atom below measured enthalpies on average without the coupling, and 0.03 below with it.", "The hull is built from a list of measured and predicted phases of these elements, in the same method. Most of those were relaxed by a learned potential and then loosely by DFT, which in a few left the potential's cell as it was.", "In our tests the cohesive energies of 22 transition metals missed by 0.4 eV per atom on average, and a compound carries its elements' errors in proportion.", "Without spin–orbit coupling, which lowers free atoms of Tl, Pb, Bi and Po, the cohesive energy is too high.", "The states at the Fermi level are averaged over about 0.1 eV.", "A label such as O1 counts that element's sites, in the structure's order.", "The formation energy is relative to fcc Ag, rhombohedral Bi, fcc Ir and O₂ molecules.", "Our list of phases has no other structure of this formula, so none was compared.", "Without a U, r²SCAN can turn an insulating oxide or halide with moments into a metal.", "The magnetic orders were compared without spin–orbit coupling, which is strong on Ir, and can change which is lowest.", "r²SCAN can give a metal moments that are too large, or that the real one lacks, and can choose the wrong order."], "structure": {"cell": {"a": 6.686, "b": 6.83, "c": 6.978}, "sites": [["Ag", "2a", 0, 0, 0], ["Bi", "4l", 0, 0.5, 0.251], ["Ir", "2d", 0, 0, 0.5], ["O", "4g", 0.3037, 0, 0], ["O", "4h", 0.2876, 0, 0.5], ["O", "8n", 0, 0.182, 0.2853]], "relaxed_in": "r²SCAN", "before_relaxation": {"source": "a calculated one from the Alexandria database", "space_group": "P2/m", "cell": {"a": 4.857, "b": 7.065, "c": 4.894, "beta": 91.6}, "sites": [["Ag", "1a", 0, 0, 0], ["Bi", "2l", 0.5, 0.2506, 0.5], ["Ir", "1b", 0, 0.5, 0], ["O", "2m", 0.2899, 0, 0.3165], ["O", "2n", 0.2504, 0.5, 0.3123], ["O", "4o", 0.2047, 0.2897, 0.8443]]}}, "values": {"formation_energy_eV_per_atom": -0.763, "energy_above_hull_meV_per_atom": 66, "cohesive_energy_eV_per_atom": 3.87, "band_gap_eV": 0.0, "states_at_fermi_level_per_eV_per_atom": 0.14, "unenhanced_sommerfeld_coefficient_mJ_per_K2_per_mol_of_atoms": 0.33, "density_g_per_cm3": 8.82, "volume_Å3_per_atom": 13.28, "magnetic_order": "antiferromagnetic", "kind_of_order_is_decided_in_this_method": true, "net_moment_μB_per_formula_unit": 0.0, "formation_energy_with_spin_orbit_eV_per_atom": -0.69, "band_gap_with_spin_orbit_eV": 0.0, "states_at_fermi_level_with_spin_orbit_per_eV_per_atom": 0.15, "dimensions_of_bonding": 3, "is_polar": false, "nearest_neighbours_Å": {"Ir–O": 1.92, "Ag–O": 2.03, "Bi–O": 2.19}, "neighbours": {"Ag": "6 O (2 at 2.03 and 4 at 2.35 Å, the nearest two 180° apart)", "Bi": "6 O (4 at 2.19 and 2 at 2.24 Å) [BiO₆ octahedron, angles 74 to 104°]", "Ir": "6 O (2 at 1.92 and 4 at 1.95 Å) [IrO₆ octahedron, angles 79 to 101°]", "O1": "1 Ag at 2.03 Å and 2 Bi at 2.19 Å", "O2": "1 Ir at 1.92 Å and 2 Bi at 2.24 Å", "O3": "1 Ir at 1.95 Å, 1 Bi at 2.19 Å and 1 Ag at 2.35 Å"}, "shortest_distances_of_other_pairs_Å": {"Bi–Bi": 3.48, "Ag–Ir": 3.49, "Bi–Ir": 3.77, "Ag–Bi": 3.77}, "lowest_mixture_of_other_formulas": [{"formula": "Bi3IrO7", "space_group": "P-1", "share_of_atoms": 0.611, "formation_energy_eV_per_atom": -1.172, "structure_is_by_analogy": true}, {"formula": "Ag2Ir2O7", "space_group": "Fd-3m", "share_of_atoms": 0.153, "formation_energy_eV_per_atom": -0.6, "structure_is_from": "Alexandria"}, {"formula": "O2", "space_group": "C2/m", "share_of_atoms": 0.125, "formation_energy_eV_per_atom": -0.028, "structure_is_from": "the Materials Project"}, {"formula": "AgO", "space_group": "P2_1/c", "share_of_atoms": 0.111, "formation_energy_eV_per_atom": -0.156, "structure_is_from": "the Materials Project"}], "energy_above_that_mixture_meV_per_atom": 66}, "notes_on_the_results": {"notes": ["DFT reaches this structure both by itself and after a learned potential has taken the relaxation's first steps. No distortion of lower symmetry was looked for, except any that an order of spins or orbitals brings, so the crystal may be unstable against one.", "The crystal's relaxation began in space group P2/m with 12 atoms in the primitive cell, and ended within 0.03 Å of the higher symmetry of space group Cmmm.", "Through its 6 O, Ag shares edges with 2 Ir, and corners with 8 Bi. Through its 6 O, Bi shares edges with 2 Bi, and corners with 4 Ag and 4 Ir. Through its 6 O, Ir shares edges with 2 Ag, and corners with 8 Bi.", "With spin–orbit coupling, Ir's spin density can point many ways within each atom, and r²SCAN has no unique form for that. The run with it takes the locally collinear form, which follows the spin's direction at each point. The gap and Ir's spin can depend strongly on that choice, and on the code. The projected form, which is the DFT code's default and takes only the spin along one axis, tends to give narrower gaps, and the multicollinear form wider ones. None is known to be the most accurate. We haven't tested this form's energies or densities of states against another code."]}, "run_times": {"relaxation_and_ground_state": ["r²SCAN single point, 3 runs (12 atoms): from 10 s (180 k-points, light settings) to 18 s (60 k-points, spin-polarised) on 4 vCPUs (AMD EPYC), summing to 42 s.", "r²SCAN single point, 12 runs (spin-polarised, light settings): from 8 s (12 atoms, 192 k-points) to 21 s (24 atoms, 100 k-points) on 16 vCPUs (AMD EPYC), summing to 2.6 min.", "r²SCAN relaxation, 7 runs: from 12 s (12 atoms, 240 k-points, 8 steps) to 61 s (24 atoms, 288 k-points, spin-polarised, 3 steps) on 16 vCPUs (AMD EPYC), summing to 3.9 min.", "r²SCAN single point with band energies (24 atoms, 288 k-points, bands at 204 k-points, spin-polarised): 80 s on 16 vCPUs (AMD EPYC).", "r²SCAN single point (24 atoms, 75 k-points, with the density of states on a finer mesh, spin-polarised): 2.9 min on 16 vCPUs (Intel Xeon).", "r²SCAN+SOC single point (24 atoms, 75 k-points, with the density of states on a finer mesh): 7.0 min on 16 vCPUs (Intel Xeon).", "Together these used 4.8 vCPU-hours."]}}